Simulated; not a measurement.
{"formula": "MnSiO3", "space_group": "P2_1/c", "property": "a calculation that gave no result", "of": {"calculation": "magnetocrystalline anisotropy", "settings": {"functional": "r2SCAN", "self-consistent": false}}, "method": {"name": "magnetocrystalline anisotropy, for the crystal as relaxed in r²SCAN+U (U = 1.7 eV on Mn)", "program": "dft"}, "notes": ["The remaining notes are on the crystal's structure and ground state.", "The measured crystal that matches it was made under high pressure, and may be only metastable at normal pressure.", "In our tests on oxides of divalent Mn or Ni, the gap in r²SCAN with a U was mostly too narrow, by up to 1.8 eV.", "r²SCAN+U can choose the wrong magnetic order, or give one to a crystal that really has none."], "structure": {"cell": {"a": 9.616, "b": 9.234, "c": 5.318, "beta": 102.89}, "sites": [["Mn", "4e", 0.2481, 0.0122, 0.4797], ["Mn", "4e", 0.249, 0.649, 0.4836], ["Si", "4e", 0.0505, 0.1653, 0.8004], ["Si", "4e", 0.4552, 0.1628, 0.2414], ["O", "4e", 0.1013, 0.213, 0.1081], ["O", "4e", 0.1225, 0.6593, 0.77], ["O", "4e", 0.1297, 0.0182, 0.7548], ["O", "4e", 0.3722, 0.6615, 0.1945], ["O", "4e", 0.3801, 0.0071, 0.2187], ["O", "4e", 0.3968, 0.2404, 0.4792]], "relaxed_in": "r²SCAN+U (U = 1.7 eV on Mn)", "starting_structure": "a measured one from the Crystallography Open Database"}, "ground_state": {"method": "r²SCAN+U", "program": "dft", "energy_above_hull_meV_per_atom": 0, "magnetic_order": "antiferromagnetic"}, "notes_on_the_results": {"notes": ["The anisotropy is not settled, since the spins' response to spin–orbit coupling comes out unstable. An unstable response may be the method's fault, or the calculated collinear order may be no minimum."]}, "run_times": {"this_calculation": ["r²SCAN single point with force-theorem magnetic anisotropy, stopped by an error, 3 runs (40 atoms, 20 k-points, spin-polarised): 1.7 to 2.7 min each on 16 vCPUs (AMD EPYC), summing to 6.2 min."]}}